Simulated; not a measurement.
{"series": "Exchange of X in Rh(chd)X with H2, in the gas", "what_changes": "the ligand X", "about": "These values are gathered from the members' own records, and the series may have further members that aren't given here. A pair of members is compared in the methods that have both. The methods disagree on it if two put it in opposite orders, each by more than any stated margin, and it's otherwise too close to tell if one is within that margin. Signs are counted likewise. A percentage is null where the mean size is within the margin. Agreement between methods doesn't show that they're right.", "quantities": [{"quantity": "the reaction's enthalpy at 298 K, in kJ/mol", "methods_and_checks": ["Single points, in Gaussian bases, on PBE0-D3(BJ) structures, with shared vibrational and spin–orbit terms. CCSD(T) is in a triple-zeta basis, with MP2's correction to quadruple zeta. A member may never have been made. The check that follows covers only the members that are marked as within it. On 30 measured exchange enthalpies (nearly all the mean, per ligand, of replacing all of a centre's halides, methyls or hydrides with HF or water), ωB97M-V is off by a mean of 5 kJ/mol (11%), and passes the marks that were set beforehand."], "members": [{"member": "RhCp(chd) (X = Cp)", "ωB97M-V": 232.3, "PBE0-D3(BJ)": 235.0, "r²SCAN-D4": 239.4, "ωB97M(2)": 270.9, "CCSD(T)": 253.8}, {"member": "Rh(MeCp)(chd) (X = MeCp, methylcyclopentadienyl)", "ωB97M-V": 233.4, "PBE0-D3(BJ)": 235.7, "r²SCAN-D4": 240.6, "ωB97M(2)": 273.7, "CCSD(T)": 256.9}, {"member": "Rh(EtCp)(chd) (X = EtCp, ethylcyclopentadienyl)", "ωB97M-V": 235.5, "PBE0-D3(BJ)": 237.1, "r²SCAN-D4": 241.3, "ωB97M(2)": 275.8, "CCSD(T)": 259.3}, {"member": "Rh(C5Me5)(chd) (X = C5Me5, pentamethylcyclopentadienyl)", "note": "ωB97M-V's reaction energy is 26 kJ/mol below CCSD(T)'s 255 (both electronic), so the main value is unsure. Its own record has more doubts.", "ωB97M-V": 239.0, "PBE0-D3(BJ)": 242.0, "r²SCAN-D4": 245.3, "ωB97M(2)": 281.9, "CCSD(T)": 265.2}, {"member": "Rh(allyl)(chd) (X = allyl, allyl)", "ωB97M-V": 109.8, "PBE0-D3(BJ)": 115.4, "r²SCAN-D4": 124.7, "ωB97M(2)": 133.7, "CCSD(T)": 123.6}, {"member": "Rh(acac)(chd) (X = acac, acetylacetonato)", "ωB97M-V": 167.7, "PBE0-D3(BJ)": 162.7, "r²SCAN-D4": 182.1, "ωB97M(2)": 190.7, "CCSD(T)": 184.7}, {"member": "Rh(hfac)(chd) (X = hfac, hexafluoroacetylacetonato)", "ωB97M-V": 195.1, "PBE0-D3(BJ)": 191.5, "r²SCAN-D4": 212.1, "ωB97M(2)": 217.4, "CCSD(T)": 210.5}, {"member": "Rh(iPr-amd)(chd) (X = iPr-amd, N,N'-diisopropylacetamidinato)", "note": "ωB97M-V's reaction energy is 25 kJ/mol below CCSD(T)'s 155 (both electronic), so the main value is unsure.", "ωB97M-V": 142.6, "PBE0-D3(BJ)": 142.5, "r²SCAN-D4": 153.1, "ωB97M(2)": 170.9, "CCSD(T)": 167.6}], "agreement": {"margin": 4.0, "all methods": {"on_each_member's_sign": {"agree": 8, "disagree": 0}, "on_each_pair's_order": {"agree": 24, "disagree": 0, "too_close_to_tell": 4}}, "PBE0-D3(BJ) against ωB97M-V": {"on_each_member's_sign": {"agree": 8, "disagree": 0}, "on_each_pair's_order": {"agree": 24, "disagree": 0, "too_close_to_tell": 4}, "mean_difference": 0.812, "mean_absolute_difference_as_percent_of_the_mean_size": 1.5, "mean_absolute_difference_in_changes_between_members_as_percent_of_their_mean_size": 7.3}, "r²SCAN-D4 against ωB97M-V": {"on_each_member's_sign": {"agree": 8, "disagree": 0}, "on_each_pair's_order": {"agree": 24, "disagree": 0, "too_close_to_tell": 4}, "mean_difference": 10.4, "mean_absolute_difference_as_percent_of_the_mean_size": 5.3, "mean_absolute_difference_in_changes_between_members_as_percent_of_their_mean_size": 9.1}, "ωB97M(2) against ωB97M-V": {"on_each_member's_sign": {"agree": 8, "disagree": 0}, "on_each_pair's_order": {"agree": 24, "disagree": 0, "too_close_to_tell": 4}, "mean_difference": 32.4, "mean_absolute_difference_as_percent_of_the_mean_size": 16.7, "mean_absolute_difference_in_changes_between_members_as_percent_of_their_mean_size": 18.1}, "CCSD(T) against ωB97M-V": {"on_each_member's_sign": {"agree": 8, "disagree": 0}, "on_each_pair's_order": {"agree": 24, "disagree": 0, "too_close_to_tell": 4}, "mean_difference": 20.8, "mean_absolute_difference_as_percent_of_the_mean_size": 10.7, "mean_absolute_difference_in_changes_between_members_as_percent_of_their_mean_size": 9.8}}}, {"quantity": "the saddle point's enthalpy over the separate reactants at 298 K, in kJ/mol", "methods_and_checks": ["Single points, in Gaussian bases, on PBE0-D3(BJ) structures, with shared vibrational and spin–orbit terms. CCSD(T) is in a triple-zeta basis, with MP2's correction to quadruple zeta. A member may never have been made. The check that follows covers only the members that are marked as within it. A check on 9 measured activation energies (of β-hydride elimination from alkyls of B, Al and Ga, and of the decay of SiH4, Si2H6 and GeH4) missed its marks, as only 5 gave a saddle in PBE0. With ωB97M-V added for such saddles, 9 of the same cases give one, and ωB97M-V is off by a mean of 10 kJ/mol (6.3%), and most on Si2H6, whose saddle lies under its products. Its changes between like molecules are 83% off, and too few are clear for a verdict. Any complex of the two reactants isn't calculated here. Where a Lewis acid meets a base such as NH3 or H2O, the barrier from their complex can be higher by 100 kJ/mol or more."], "members": [{"member": "RhCp(chd) (X = Cp)", "note": "In enthalpy the saddle lies below the separate products, so parting those takes more than this barrier. Oxidative addition followed by reductive elimination, a common path on a centre with d electrons to spare, wasn't searched.", "ωB97M-V": 176.8, "PBE0-D3(BJ)": 156.2, "r²SCAN-D4": 148.0, "ωB97M(2)": 187.3, "CCSD(T)": 179.1}, {"member": "Rh(MeCp)(chd) (X = MeCp, methylcyclopentadienyl)", "note": "In enthalpy the saddle lies below the separate products, so parting those takes more than this barrier. Oxidative addition followed by reductive elimination, a common path on a centre with d electrons to spare, wasn't searched.", "ωB97M-V": 179.1, "PBE0-D3(BJ)": 158.0, "r²SCAN-D4": 150.6, "ωB97M(2)": 190.2, "CCSD(T)": 182.6}, {"member": "Rh(EtCp)(chd) (X = EtCp, ethylcyclopentadienyl)", "note": "In enthalpy the saddle lies below the separate products, so parting those takes more than this barrier. Oxidative addition followed by reductive elimination, a common path on a centre with d electrons to spare, wasn't searched.", "ωB97M-V": 191.7, "PBE0-D3(BJ)": 172.0, "r²SCAN-D4": 164.1, "ωB97M(2)": 201.3, "CCSD(T)": 193.0}, {"member": "Rh(C5Me5)(chd) (X = C5Me5, pentamethylcyclopentadienyl)", "note": "In enthalpy the saddle lies below the separate products, so parting those takes more than this barrier. Oxidative addition followed by reductive elimination, a common path on a centre with d electrons to spare, wasn't searched. ωB97M-V's reaction energy is 26 kJ/mol below CCSD(T)'s 255 (both electronic), so the main value is unsure. Its own record has more doubts.", "ωB97M-V": 188.2, "PBE0-D3(BJ)": 168.8, "r²SCAN-D4": 158.7, "ωB97M(2)": 198.3, "CCSD(T)": 190.1}, {"member": "Rh(allyl)(chd) (X = allyl, allyl)", "note": "Oxidative addition followed by reductive elimination, a common path on a centre with d electrons to spare, wasn't searched.", "ωB97M-V": 179.1, "PBE0-D3(BJ)": 152.7, "r²SCAN-D4": 146.3, "ωB97M(2)": 178.5, "CCSD(T)": 175.9}, {"member": "Rh(acac)(chd) (X = acac, acetylacetonato)", "note": "In enthalpy the saddle lies below the separate products, so parting those takes more than this barrier. Oxidative addition followed by reductive elimination, a common path on a centre with d electrons to spare, wasn't searched.", "ωB97M-V": 107.2, "PBE0-D3(BJ)": 91.9, "r²SCAN-D4": 96.9, "ωB97M(2)": 112.9, "CCSD(T)": 112.5}, {"member": "Rh(hfac)(chd) (X = hfac, hexafluoroacetylacetonato)", "note": "In enthalpy the saddle lies below the separate products, so parting those takes more than this barrier. Oxidative addition followed by reductive elimination, a common path on a centre with d electrons to spare, wasn't searched.", "ωB97M-V": 105.7, "PBE0-D3(BJ)": 89.1, "r²SCAN-D4": 93.3, "ωB97M(2)": 111.7, "CCSD(T)": 111.7}, {"member": "Rh(iPr-amd)(chd) (X = iPr-amd, N,N'-diisopropylacetamidinato)", "note": "In enthalpy the saddle lies below the separate products, so parting those takes more than this barrier. Oxidative addition followed by reductive elimination, a common path on a centre with d electrons to spare, wasn't searched. ωB97M-V's reaction energy is 25 kJ/mol below CCSD(T)'s 155 (both electronic), so the main value is unsure.", "ωB97M-V": 59.1, "PBE0-D3(BJ)": 42.4, "r²SCAN-D4": 42.5, "ωB97M(2)": 57.1, "CCSD(T)": 59.5}], "agreement": {"margin": 4.0, "all methods": {"on_each_member's_sign": {"agree": 8, "disagree": 0}, "on_each_pair's_order": {"agree": 23, "disagree": 0, "too_close_to_tell": 5}}, "PBE0-D3(BJ) against ωB97M-V": {"on_each_member's_sign": {"agree": 8, "disagree": 0}, "on_each_pair's_order": {"agree": 23, "disagree": 0, "too_close_to_tell": 5}, "mean_difference": -19.5, "mean_absolute_difference_as_percent_of_the_mean_size": 13.1, "mean_absolute_difference_in_changes_between_members_as_percent_of_their_mean_size": 7.2}, "r²SCAN-D4 against ωB97M-V": {"on_each_member's_sign": {"agree": 8, "disagree": 0}, "on_each_pair's_order": {"agree": 23, "disagree": 0, "too_close_to_tell": 5}, "mean_difference": -23.3, "mean_absolute_difference_as_percent_of_the_mean_size": 15.7, "mean_absolute_difference_in_changes_between_members_as_percent_of_their_mean_size": 18.0}, "ωB97M(2) against ωB97M-V": {"on_each_member's_sign": {"agree": 8, "disagree": 0}, "on_each_pair's_order": {"agree": 23, "disagree": 0, "too_close_to_tell": 5}, "mean_difference": 6.3, "mean_absolute_difference_as_percent_of_the_mean_size": 4.7, "mean_absolute_difference_in_changes_between_members_as_percent_of_their_mean_size": 10.5}, "CCSD(T) against ωB97M-V": {"on_each_member's_sign": {"agree": 8, "disagree": 0}, "on_each_pair's_order": {"agree": 23, "disagree": 0, "too_close_to_tell": 5}, "mean_difference": 2.19, "mean_absolute_difference_as_percent_of_the_mean_size": 2.0, "mean_absolute_difference_in_changes_between_members_as_percent_of_their_mean_size": 6.2}}}]}